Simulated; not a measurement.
{"step": "CHCCH* → CHC* + CH*", "face": "Rh(211)", "about": "Part of a network of reactions for the thermal atomic layer deposition of Rh on itself. The slab was cut from the crystal at rev-vdW-DF2's lattice (a = 3.811 Å), and is 8.4 Å thick, with its lowest 50% of atoms held. It has (111) terraces three atoms wide, between (100) steps. In rev-vdW-DF2's tests of this slab with Cl, CO and an adatom, a finer k-mesh than the energies' moved an energy of adsorption by up to 0.02 eV (1.3%), a wider cell (where the site was the same) by 0.006 eV (0.4%), and more held layers by 0.03 eV (1.7%), where the percentages are of those energies' mean size. The clean slab has no moment in rev-vdW-DF2, but r²SCAN+rVV10 has a magnetic state that is 2 meV an atom lower, which isn't used.", "method": "Plane-wave PAW DFT in our DFT code. rev-vdW-DF2 made the structures and vibrations, from starts that learned potentials proposed, and r²SCAN+rVV10, optB88-vdW and RPBE are single points on those structures. optB88-vdW is close kin to rev-vdW-DF2, so their agreement shows little, and RPBE has no dispersion, so it binds large fragments too weakly. A star marks what is adsorbed. Each fragment is alone in its cell on a clean face, where a film that grows is crowded and rough. Energies are electronic, with no zero-point energy unless they say so. The slab is Rh72, with its lowest 36 atoms held, in a cell of 1.07 nm² by 25 Å, with a dipole correction. Its k-mesh is 2×2 shifted for structures and 3×3 for energies, which are extrapolated from a Gaussian smearing of 0.2 eV. Each energy had a search for lower electronic states. rev-vdW-DF2's also tested for a magnet, and the other methods have spin only where it found one. Wavenumbers are with the slab held still, so by the reduced mass the stretch of a bond to one of its atoms is too low, by up to about half where that atom is much the lighter. Reactants and products are each at their lowest found, and apart, from runs that aren't among those timed here. Atoms count as bonded within 1.22 times the sum of their covalent radii plus 0.1 Å, and hollows of different stacking aren't told apart.", "search": "The learned potential PET-MAD began 18 scans and 40 guesses with the bonds half made, and refined the lowest, which it also tried at 24 other places. Another learned potential climbed from 32 copies of the lowest tops. DFT tried 3 of the lowest paths, and a lower one may exist. Moves between sites and conformers are taken to be faster than the step. One calculator jumped between all these structures, which is the likely cause of any warning on its trajectory's energy.", "known_errors": ["Against 15 barriers of small molecules on Ru, Rh, Ir and NiAl, derived from measurements (three are those of functionals that match molecular beams, one of them RPBE), the mean absolute error was 0.41 eV (46% of the mean size) in rev-vdW-DF2, 0.50 (55%) in r²SCAN+rVV10, 0.35 (39%) in optB88-vdW and 0.16 (18%) in RPBE. On average rev-vdW-DF2 put the 7 from the gas 0.56 eV (77%) too low, the 5 splittings on the surface 0.29 eV (31%) too low and the 3 recombinations 0.28 eV (22%) too high. In rev-vdW-DF2, 29 differences between them of over 0.2 eV (0.87 on average) were 58% off, and 86% had the right sign. So rev-vdW-DF2 missed our pass mark (0.2 eV and 25%, with differences under 50% off and 85% right in sign). RPBE met it. Trends between faces are barely tested. No measured case had a halogen, a precursor or a large ligand, or was on Mo or a silicide.", "A random 162 steps were searched again on PET-MAD alone, about three times as hard and from another seed. In rev-vdW-DF2 its top was over 0.1 eV lower (about 14% of a typical barrier) in 24, and that much higher in 11. Only 10 of the lower ones were converged saddles that lead to the products, and those were at most 0.5 eV lower.", "As a test of the program alone, VASP made r²SCAN+rVV10 single points on the same structures for 1099 steps of smaller fragments without spin. Its barriers differed from our DFT code's by a mean 0.004 eV (0.6% of their mean size), and by at most 0.03."], "outcome": "The top is a saddle that was converged on DFT's forces, with a negative curvature along its mode. DFT relaxations from its two sides gave the structures before and after it. Those could stop at 0.05 eV/Å, so either may be a shelf and no true minimum. It's the highest point of a path of several stages, not all of which DFT followed. This stage only stretches the bond past its limit, and the step then ends over a later saddle, 0.01 eV lower in rev-vdW-DF2.", "top_above_the_reactants_eV": {"rev-vdW-DF2": 0.64, "r²SCAN+rVV10": 0.59, "optB88-vdW": 0.75, "RPBE": 0.73, "range": "0.16 eV, 24% of their mean size (0.16 eV without RPBE)"}, "reaction_energy_eV": {"rev-vdW-DF2": -0.67, "r²SCAN+rVV10": -0.85, "optB88-vdW": -0.55, "RPBE": -0.56, "range": "0.30 eV, 46% of their mean size (0.30 eV without RPBE)", "signs": "agree"}, "rates": {"about": "By transition-state theory, at kT/h over the highest in free energy of the top and the two sides, with no tunnelling, diffusion or count of equivalent paths. Where two fragments meet, a constant is per site, and is to be multiplied by both coverages. The adsorbate's atoms vibrate harmonically on a rigid slab, with imaginary modes and those under 50 cm⁻¹ raised to that, which understates the entropy of what is loosely bound.", "°C": [200, 300, 400], "forward": {"rev-vdW-DF2_zero_point_change_to_the_top_eV": -0.06, "rev-vdW-DF2_prefactor_over_the_top_at_300_°C_per_s": "6.5e+12", "log10_rate_constant_per_s": {"rev-vdW-DF2": [6.5, 7.7, 8.5], "r²SCAN+rVV10": [7.1, 8.1, 8.9], "optB88-vdW": [5.4, 6.7, 7.7], "RPBE": [5.6, 6.9, 7.8], "range": [1.7, 1.4, 1.2], "range_without_RPBE": [1.7, 1.4, 1.2]}}, "backward": {"rev-vdW-DF2_zero_point_change_to_the_top_eV": 0.0, "rev-vdW-DF2_prefactor_over_the_top_at_300_°C_per_s": "6.1e+12", "log10_rate_constant_per_s": {"rev-vdW-DF2": [-1.2, 1.2, 3.0], "r²SCAN+rVV10": [-2.6, 0.1, 2.0], "optB88-vdW": [-1.1, 1.3, 3.1], "RPBE": [-1.1, 1.4, 3.1], "range": [1.5, 1.3, 1.1], "range_without_RPBE": [1.5, 1.2, 1.1]}}}, "in_rev-vdW-DF2": {"apart": {"CHCCH*": "C to 2 Rh (×3)", "CH*": "C to 4 Rh", "CHC*": "C to 3 Rh; C to 2 Rh"}, "along_the_path": {"before": {"eV_against_the_top_on_the_structures_mesh": -0.51, "parting_C3–C4_Å": 1.41, "bonded": "C to 2 Rh (×2); C to 3 Rh"}, "top": {"eV_against_the_top_on_the_structures_mesh": 0.0, "parting_C3–C4_Å": 1.87, "bonded": "C to 2 Rh; C to 3 Rh (×2)"}, "after": {"eV_against_the_top_on_the_structures_mesh": -0.09, "parting_C3–C4_Å": 2.23, "bonded": "C to 2 Rh; C to 3 Rh (×2)"}}, "at_the_top": {"bonds_to_the_slab_Å": {"C1–Rh(s)": [2.04, 2.09], "C3–Rh(s)": [2.0, 2.06, 2.13], "C4–Rh(s)": [1.96, 2.01, 2.07]}, "own_bonds_Å": {"C1–H2": 1.1, "C1–C3": 1.43, "C3–C4": 1.87, "C4–H5": 1.1}, "bader_charge_e": -0.66, "bader_charges_e": {"C1": -0.22, "H2": 0.07, "C3": -0.29, "C4": -0.32, "H5": 0.1}, "work_function_eV": {"clean": 5.15, "with_it": 4.86}, "d_band_centre_of_the_bonded_atoms_when_clean_eV": -1.78, "largest_move_of_a_slab_atom_Å": 0.25, "wavenumbers_cm-1": "163i 302 338 366 430 446 525 586 667 755 913 983 1122 2974 2994", "structure_Å": "C1 0.00 0.00 0.99; H2 0.06 0.06 2.08; C3 0.70 0.89 0.12; C4 0.15 2.66 0.37; H5 -0.21 2.59 1.40; Rh(s) 0.17 -1.81 0.05; Rh(s) -1.89 -0.12 0.09; Rh(s) -0.55 1.69 -1.32; Rh(s) 1.62 -0.07 -1.37; Rh(s) 1.97 2.49 -0.48; Rh(s) -0.17 4.31 -0.64"}}, "run_times": ["a search for a fragment's poses with the learned potential PET-MAD (77 atoms): 338 s on 16 vCPUs (AMD EPYC).", "a search for a step's saddles with the learned potential PET-MAD (77 atoms): 402 s on 16 vCPUs (AMD EPYC).", "rev-vdW-DF2 search for a saddle and its ends in our DFT code, with the learned potential PET-MAD choosing the steps, 5 runs (77 atoms): 271 to 2,686 s each on 16 vCPUs (AMD EPYC, Intel Xeon).", "rev-vdW-DF2 relaxation of a slab in our DFT code (72 atoms): 34 s on 16 vCPUs (AMD EPYC).", "rev-vdW-DF2 single point on a slab in our DFT code, with a search for lower electronic states, 3 runs (72 to 77 atoms): 25 to 363 s each on 16 vCPUs (AMD EPYC).", "r²SCAN+rVV10 single point on a slab in our DFT code, with a search for lower electronic states, 2 runs (72 to 77 atoms): 122 to 232 s each on 16 vCPUs (AMD EPYC).", "optB88-vdW single point on a slab in our DFT code, with a search for lower electronic states, 2 runs (72 to 77 atoms): 38 to 180 s each on 16 vCPUs (AMD EPYC, Intel Xeon).", "RPBE single point on a slab in our DFT code, with a search for lower electronic states, 2 runs (72 to 77 atoms): 29 to 149 s each on 16 vCPUs (AMD EPYC, Intel Xeon).", "searches for saddles and their ends with a learned potential, and not DFT (77 atoms): 14 s on one shared H100.", "rev-vdW-DF2 force constants of an adsorbate by finite differences in our DFT code (77 atoms): 557 s on 16 vCPUs (AMD EPYC)."]}